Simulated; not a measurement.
{"formula": "TlIF4", "space_group": "C2/c", "property": "effective masses", "method": {"name": "r²SCAN without spin–orbit coupling or phonons, as the bare bands' conductivity masses, averaged over each edge's carriers at 300 K", "program": "The DFT code and BoltzTraP2 26.3.1", "known_error": "We have no test on bands as narrow as its holes', whose masses depend strongly on the functional, and whose real carriers often hop as small polarons, while in our tests the electrons' masses of 12 semiconductors were 8% off HSE06's."}, "notes": ["A carrier's mass is the harmonic mean over directions.", "The distance to the next band is the least at one k-point, among the states within 0.1 eV of the edge.", "Spin–orbit coupling on its heavy atoms can change the masses markedly.", "Coordinates of k are in the reciprocal axes of the conventional cell.", "The remaining notes are on the crystal's structure and ground state.", "The gap of a halide in r²SCAN is typically 25 to 35% too narrow, by our tests."], "caution": "The crystal's structure or ground state is in some doubt; see the notes after the results.", "values": {"electron_mass_mₑ": 1.1, "electron_masses_by_direction_mₑ": {"at 15° from the normal to the bc plane": 0.78, "along b": 1.0, "at 15° from c": 2.1}, "electron_density_of_states_mass_mₑ": 1.5, "effective_density_of_conduction_states_at_300_K_per_cm3": 4.7e+19, "conduction_bottom_at": "Γ", "distance_to_the_next_conduction_band_eV": 0.1, "hole_mass_mₑ": 7.4, "hole_masses_by_direction_mₑ": {"at 2° from c": 5.1, "along b": 5.5, "at 2° from the normal to the bc plane": 40}, "hole_density_of_states_mass_mₑ": 7.5, "effective_density_of_valence_states_at_300_K_per_cm3": 5.1e+20, "valence_top_at": "near k = (0.07, 0.48, −0.01)", "distance_to_the_next_valence_band_eV": 0.01}, "structure": {"cell": {"a": 13.175, "b": 4.484, "c": 9.19, "beta": 103.6}, "sites": [["Tl", "4e", 0, 0.0911, 0.25], ["I", "4c", 0.25, 0.25, 0], ["F", "8f", 0.131, 0.0203, 0.0557], ["F", "8f", 0.1404, 0.4523, 0.8353]], "relaxed_in": "r²SCAN", "starting_structure": "a calculated one from the Alexandria database"}, "ground_state": {"method": "r²SCAN", "program": "dft", "energy_above_hull_meV_per_atom": 66, "magnetic_order": "none"}, "notes_on_the_results": {"notes": ["The remaining notes are on the crystal's structure and ground state.", "The crystal's relaxation moved far from the starting structure."]}, "run_times": {"this_property": ["r²SCAN single point with band energies, 2 runs (12 atoms, 36 k-points): 6 s (bands at 1 k-point) and 15 s (bands at 58 k-points) on 4 vCPUs (Intel Xeon).", "r²SCAN single point with band energies, 4 runs (12 atoms, 36 k-points): from 13 s (bands at 284 k-points) to 35 s (bands at 262 k-points) on 16 vCPUs, summing to 94 s.", "BoltzTraP2, band interpolation and Boltzmann transport (12 atoms, 4 bands, 572 irreducible k-points): 7 s on 4 vCPUs (AMD EPYC).", "Together these used 27 vCPU-minutes."]}}